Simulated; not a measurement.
{"fragment": "Si", "formula": "Si", "covered_by": "CO*, 8 in the cell, or 7.9 a nm²", "face": "Rh(111)", "about": "Part of a network of reactions for the thermal atomic layer deposition of Rh on itself. The slab was cut from the crystal at rev-vdW-DF2's lattice (a = 3.811 Å), and is 6.6 Å thick, with its lowest 50% of atoms held. In rev-vdW-DF2's tests of this slab with Cl, CO and an adatom, a finer k-mesh than the energies' moved an energy of adsorption by up to 0.01 eV (0.6%), a wider cell (where the site was the same) by 0.04 eV (2.1%), and more held layers by 0.06 eV (3.0%), where the percentages are of those energies' mean size. The clean slab has no moment in rev-vdW-DF2, but r²SCAN+rVV10 has a magnetic state that is 3 meV an atom lower, which isn't used.", "method": "Plane-wave PAW DFT in our DFT code. rev-vdW-DF2 made the structures and vibrations, from starts that learned potentials proposed, and r²SCAN+rVV10, optB88-vdW and RPBE are single points on those structures. optB88-vdW is close kin to rev-vdW-DF2, so their agreement shows little. RPBE has no dispersion, so it binds large fragments too weakly, to the slab and to each other. A star marks what is adsorbed. Energies are electronic, with no zero-point energy unless they say so. PET-MAD ran with D3 dispersion. The slab is Rh64, with its lowest 32 atoms held, in a cell of 1.01 nm² by 22.5 Å, with a dipole correction. Its k-mesh is 2×2 shifted for structures and 3×3 shifted for energies, which are extrapolated from a Gaussian smearing of 0.2 eV. Each energy had a search for lower electronic states. rev-vdW-DF2's also tested for a magnet, and the other methods have spin only where it found one. In a bond or a structure the slab's atoms are marked (s) and the layer's (l), and z is from the slab's highest atom under the layer alone. Atoms count as bonded within 1.22 times the sum of their covalent radii plus 0.1 Å, and hollows of different stacking aren't told apart. Wavenumbers are with the slab held still, so by the reduced mass the stretch of a bond to one of its atoms is too low, by up to about half where that atom is much the lighter. The layer is held still too, so the stretch of a heavy atom's bond to one of its light atoms can be several times too low. The layer's copies are spectators, and whatever the equation names is added to them. Every structure has that same count, which stay whole on the slab but are arranged anew, and its energy is taken against the layer alone, as its own search arranged it, which needn't be the lowest way. What is added can squeeze the spectators into the rest of a small cell, which can cost more than on a wide face at this coverage. Only a metal atom that is added, bare or in a complex, may bond to spectators, and not if one of its ligands is their like. Any other bond to one counts as another species, and so as another step. Whether such a layer would form, or last at a process's temperature, isn't tested here.", "the_layer_alone_in_rev-vdW-DF2": {"copies_by_their_bonds": {"C to 3 Rh": 8}}, "known_errors": ["Against 9 binding energies of H, O and small molecules on Ru, Rh and Ir, derived from measurements, the mean absolute error was 0.33 eV (29% of the mean size) in rev-vdW-DF2, 0.49 (43%) in r²SCAN+rVV10, 0.33 (29%) in optB88-vdW and 0.29 (25%) in RPBE. In rev-vdW-DF2, all of them were too strong. RPBE's error is mostly that of NH₃ and two alkanes, which it binds too weakly or not at all. In rev-vdW-DF2, 7 differences between them of over 0.2 eV (0.61 on average) were 25% off, and 100% had the right sign. So rev-vdW-DF2 missed our pass mark (0.2 eV and 25%, with differences under 50% off and 85% right in sign). Trends between faces are barely tested. No measured case had a halogen, a precursor or a large ligand, or was on Mo or a compound.", "No measured case had B, Si, P, a bare cluster or a C–C scission, and the error in an energy of formation grows with each atom.", "That check is of clean faces. Among spectators only two values were checked, water's binding among O on Ru and CO's barrier to burning among O on Rh (with 0.44 of a layer, against the measured 0.5), and the mean absolute error was 0.18 eV (20% of the mean size) in rev-vdW-DF2, 0.33 (37%) in r²SCAN+rVV10, 0.18 (21%) in optB88-vdW and 0.27 (30%) in RPBE. These are too few for a pass.", "A lower arrangement may exist. A fragment that is no step's reactant has seldom had such a start.", "Of 161 random states and tops on covered faces, a search twice as long from another seed found one lower by over 0.1 eV for 29 (18%), by 1.12 eV at most, and only a higher one for 25. It found one for 1 of the 2 that had none.", "In 14 random cases with no spin in the narrower cells, VASP's r²SCAN+rVV10 gave the saddles' heights over their two ends within 0.008 eV of this program's on average (1.0% of their mean size), and 0.04 eV at worst."], "search": "The learned potential PET-MAD relaxed 56 starts, and then 32 changes to the lowest. Another learned potential relaxed the lowest again. DFT relaxed 5 of the proposed structures.", "reaction": "SiH4(g) → Si* + 2 H2(g)", "its_energy_eV": {"covered": {"rev-vdW-DF2": -0.91, "r²SCAN+rVV10": -0.95, "optB88-vdW": -0.89, "RPBE": -0.29, "range": "0.66 eV, 87% of their mean size (0.06 eV without RPBE)", "signs": "agree"}, "clean": {"rev-vdW-DF2": -1.49, "r²SCAN+rVV10": -1.54, "optB88-vdW": -1.37, "RPBE": -1.06}}, "rise_from_the_clean_face_eV": {"rev-vdW-DF2": 0.58, "r²SCAN+rVV10": 0.59, "optB88-vdW": 0.49, "RPBE": 0.76, "range": "0.27 eV, 45% of their mean size (0.10 eV without RPBE)", "signs": "agree"}, "in_rev-vdW-DF2": {"bonded": "Si to 3 Rh", "bonded_on_the_clean_face": "Si to 3 Rh", "bonds_to_the_slab_Å": {"Si1–Rh(s)": [2.29, 2.32, 2.4]}, "bader_charge_e": 0.89, "work_function_eV": {"the_layer_alone": 7.17, "with_it": 6.79}, "wavenumbers_cm-1": "170 221 334", "to_the_nearest_spectators_Å": ["Si1–C(l) 3.03", "Si1–C(l) 3.73", "Si1–C(l) 3.91"], "structure_Å": "Si1 0.00 0.00 1.66; Rh(s) -1.19 -0.91 -0.10; Rh(s) 0.19 1.44 -0.10; Rh(s) 1.51 -0.93 0.04; C(l) 1.53 -2.60 1.37; C(l) 0.28 3.72 1.52; C(l) -3.85 0.65 1.42"}, "run_times": ["a search for a fragment's layers with the learned potential PET-MAD (104 atoms): 1,546 s on 16 vCPUs (AMD EPYC).", "anneals by molecular dynamics, and relaxations with a learned potential, and not DFT (80 atoms): 103 s on one shared H100.", "relaxations with a learned potential, and not DFT, 2 runs (80 to 81 atoms): 1 to 3 s each on one shared H100.", "rev-vdW-DF2 relaxation of a slab in our DFT code, 9 runs (80 to 81 atoms): 43 to 122 s each on 16 vCPUs (AMD EPYC).", "rev-vdW-DF2 single point on a slab in our DFT code, with a search for lower electronic states, 4 runs (80 to 81 atoms): 22 to 773 s each on 16 vCPUs (AMD EPYC, Intel Xeon).", "a search for a fragment's poses with the learned potential PET-MAD (65 atoms): 36 s on 16 vCPUs (AMD EPYC).", "a search for a fragment's poses among spectators with the learned potential PET-MAD (81 atoms): 179 s on 16 vCPUs (AMD EPYC).", "r²SCAN+rVV10 single point on a slab in our DFT code, with a search for lower electronic states, 2 runs (80 to 81 atoms): 137 to 198 s each on 16 vCPUs (AMD EPYC).", "optB88-vdW single point on a slab in our DFT code, with a search for lower electronic states, 2 runs (80 to 81 atoms): 42 to 52 s each on 16 vCPUs (AMD EPYC).", "RPBE single point on a slab in our DFT code, with a search for lower electronic states, 2 runs (80 to 81 atoms): 37 to 61 s each on 16 vCPUs (AMD EPYC, Intel Xeon).", "rev-vdW-DF2 force constants of an adsorbate by finite differences in our DFT code (81 atoms): 198 s on 16 vCPUs (Intel Xeon)."]}